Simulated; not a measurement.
{"what": "Modifying a surface, as before an etch: added H, on bare NiAl(110)", "coverage": "16 H atoms in the cell, which is 17.3 per nm², or 2 for each (1×1) cell of the unreconstructed face", "series": "The coverage changes, through 1, 4, 8, 12, 16 and 24 in the cell.", "method": "Plane-wave PAW DFT in our DFT code, with a smooth cutoff centred on 570 eV, a Γ-centred 3×3 mesh, a dipole correction, and Gaussian smearing of 0.2 eV, extrapolated to zero. Slabs and gases were relaxed in r²SCAN+rVV10. RPBE and rev-vdW-DF2 are single points on the r²SCAN+rVV10 structures and lattice, and of those only rev-vdW-DF2 has dispersion. The cell keeps the untreated lattice, so a modified layer can be strained. Energies have no zero-point, thermal or spin–orbit terms, and none is a barrier. Each slab's energy had a search for lower electronic states, spin-polarised ones included. Each gas is the lowest of a few shapes, in each functional's own lowest spin, which needn't be the measured ground state.", "starting_surface": "Al₃₂Ni₃₂, over 92.4 Å². The slab was cut from the bulk crystal, with 4 atomic layers. The lowest 2 are held at the bulk's places.", "search": "Basin hopping with short anneals, on the learned potentials PET-MAD-XS and PET-MAD-S (1.6), which have no spin, tried 24,736 structures, with the added atoms on the surface, in its bonds and beneath it. The lowest structures with other added elements were also tried here, first on a learned potential. The surface's own atoms could move, but none was added or lost. A structure didn't count if a molecule had come off (but for a hydride that hydrogen bonds hold), if two like added atoms had bonded, if one lay among the held atoms, or if it stood over 6 Å above the starting top. DFT calculated 16 of them and relaxed 5, with PET-MAD-S choosing the optimiser's steps. DFT ranked them without spin, apart from the few that had a search for lower states. The lowest in this cell needn't be the real surface's form, nor one that it can reach.", "known_errors": "This kind's check against measurements passed for structures, and missed for energies and levels. In r²SCAN+rVV10, 25 bond lengths of adatoms on metals, Si and Ge were off by a mean 1.3% (0.03 Å), and the commonest site was right in all 30 layers, though for I on Ni(100) the lowest structure was a rebuilt one, and not the measured overlayer. It overbound H, O, Cl and I on metals by a mean 12% of the bond to the free atom (0.41 eV in 14 cases, against a mark of 8%), and by 28% in the four with a halogen. On those 14, rev-vdW-DF2 erred by 12% and RPBE by 5%. They take the lowest calculated coverage, which can be below the measured one. In r²SCAN+rVV10, eight changes of a work function, ionisation energy or electron affinity were off by a mean 38% (0.51 eV, against a mark of 25%), and 11 of 12 measured signs were right. The largest error was 87% (2.6 eV), for O on diamond, where the search found a rebuilt layer that the real surface needn't have. Against nine measured enthalpies of reactions among main-group gases, the bare electronic energies were off by a mean 2% (0.16 eV) in r²SCAN+rVV10, 8% in RPBE, 5% in rev-vdW-DF2 and 2% in HSE06. Against four of tungsten's fluorides, which also lack spin–orbit coupling, r²SCAN+rVV10 overbound by a mean 7% (0.9 eV). Removal energies haven't been checked against measurements, and aren't etch rates. They can jump by several eV between coverages, with how well the hole heals. Of about 1,600 whose remaining atoms another calculation also reached, a fifth were over 10% lower with the rest in its lowest known form. RPBE's removal energies can be far below the others'. In one test each on Si, TiN and HfO₂, relaxing the slabs in RPBE at its own volume raised them by 1, 5 and 19% (up to 0.65 eV), which closed under a fifth of that difference. A second search, twice as hard and from another seed, ended over 0.05 eV a cell above or below the first in 3 of 78 plain overlayers, and in 33 of 76 rebuilt layers. Those 33 differed by a median 3% of the mean reaction energy (0.04 eV), and four by over 10%. On the same structures and one k-point, VASP differed from our DFT code by a mean 0.7% in both 173 reaction energies (0.01 eV) and 100 removal energies (0.03 eV).", "lowest_structure_in_r²SCAN+rVV10": "The added atoms lie on the surface, and break none of its back bonds.", "reaction_energies_eV (negative is downhill)": [{"reaction": "1/2 H₂(g) → H(surface)", "mean_from_the_starting_surface": {"r²SCAN+rVV10": -0.23, "RPBE": 0.01, "rev-vdW-DF2": -0.12}, "methods_on_its_sign": "too near zero to tell", "mean_from_12_to_16_in_the_cell": {"r²SCAN+rVV10": -0.07, "RPBE": 0.14, "rev-vdW-DF2": 0.01}}, {"reaction": "H(g) → H(surface)", "mean_from_the_starting_surface": {"r²SCAN+rVV10": -2.56, "RPBE": -2.28, "rev-vdW-DF2": -2.55}, "methods_on_its_sign": "they agree"}], "taking_off_an_atom": {"about": "The energy to take one atom of the surface into the gas, alone or with ligands from within 5 Å. PET-MAD-S ranked up to 12 unlike atoms that have enough within that reach, mostly with only their own and the nearest others, and DFT relaxed what the easiest of those left behind. That had no further search, so each value is an upper bound on its reaction's energy in this cell. A lone atom was taken from a modified site. Bonds and moves are net changes, since a like atom can drop into the hole. Only these products were tried.", "from_this_surface": [{"leaves_as": "Ni(g)", "its_unpaired_electrons_in_r²SCAN+rVV10": 2, "energy_eV": {"r²SCAN+rVV10": 5.55, "RPBE": 4.82, "rev-vdW-DF2": 5.53}, "methods_on_the_sign": "they agree", "bonds_cut": {"Al–Ni": 6, "Ni–Ni": 1, "Ni–H": 3}, "atoms_tried": 4, "largest_move_of_the_rest_Å": 0.26}, {"leaves_as": "AlH₃(g)", "its_unpaired_electrons_in_r²SCAN+rVV10": 0, "energy_eV": {"r²SCAN+rVV10": 3.78, "RPBE": 2.44, "rev-vdW-DF2": 3.11}, "methods_on_the_sign": "they agree", "bonds_cut": {"Al–Ni": 6, "Al–H": 4, "Ni–H": 3}, "net_bonds_gained_by_the_rest": {"Al–H": 1}, "its_ligands": "It had 3 of its 3 ligands, but by the net change it left 1 of those behind, and took 1 from other atoms.", "atoms_tried": 4, "largest_move_of_the_rest_Å": 0.92}], "from_the_starting_surface": [{"leaves_as": "Ni(g)", "its_unpaired_electrons_in_r²SCAN+rVV10": 2, "energy_eV": {"r²SCAN+rVV10": 5.87, "RPBE": 5.21, "rev-vdW-DF2": 5.91}, "methods_on_the_sign": "they agree", "bonds_cut": {"Al–Ni": 6}, "atoms_tried": 1, "largest_move_of_the_rest_Å": 0.11}]}, "the_modified_layer": {"about": "All in r²SCAN+rVV10, as means over each group. For the surface's own atoms, two numbers are the values before and after the modification. Bonds are judged by distance. A back bond joins two of the starting surface's atoms, other than H and terminal groups, and counts as broken once it's 25% longer or another atom has gone into it. ICOHP (more negative for a stronger covalent bond, and not a bond energy) and the bond order ICOBI come from our DFT code's own, still provisional projection, and compare only between bonds of the same elements. Bader's charges are left out where their basins are in doubt. Löwdin's depend on the projection, and show only trends.", "added_atoms": [{"atoms": "6 H, bonded to 1 Al and 1 Ni", "height_over_those_Å": 1.07, "Bader_charge_e": -0.56, "Löwdin_charge_e": -0.16, "H–Ni": {"length_Å": 1.564, "ICOHP_eV": -1.66, "ICOBI": 0.23}, "H–Al": {"length_Å": 1.828, "range_Å": [1.76, 1.95], "ICOHP_eV": -2.98, "ICOBI": 0.38}}, {"atoms": "4 H, bonded to 1 Al and 2 Ni", "height_over_those_Å": 0.88, "Bader_charge_e": -0.48, "Löwdin_charge_e": -0.16, "H–Ni": {"length_Å": 1.689, "range_Å": [1.66, 1.73], "ICOHP_eV": -1.27, "ICOBI": 0.16}, "H–Al": {"length_Å": 1.868, "range_Å": [1.84, 1.9], "ICOHP_eV": -2.94, "ICOBI": 0.38}}, {"atoms": "4 H, bonded to 2 Al and 1 Ni", "height_over_those_Å": 1.09, "Bader_charge_e": -0.61, "Löwdin_charge_e": -0.13, "H–Ni": {"length_Å": 1.582, "ICOHP_eV": -1.51, "ICOBI": 0.21}, "H–Al": {"length_Å": 1.96, "range_Å": [1.91, 2.0], "ICOHP_eV": -2.02, "ICOBI": 0.26}}, {"atoms": "2 H, bonded to 1 Al and 2 Ni", "height_over_those_Å": 0.94, "Bader_charge_e": -0.49, "Löwdin_charge_e": -0.15, "H–Ni": {"length_Å": 1.701, "ICOHP_eV": -1.22, "ICOBI": 0.16}, "H–Al": {"length_Å": 1.859, "ICOHP_eV": -3.0, "ICOBI": 0.39}}], "lowest_and_highest_added_atom_over_the_starting_top_Å": [0.86, 1.16], "mean_distance_to_the_nearest_like_added_atom_Å": {"H": 2.22}, "the_surface's_atoms": [{"atoms": "4 Al, bonded to 2 H of the added atoms", "rise_Å": -0.13, "Bader_charge_e": [1.51, 2.1], "change_of_Löwdin_charge_e": 0.18, "back_bonds_an_atom": {"before": 6.0, "kept": 6.0}, "kept_back_bonds": {"to": "Ni", "length_Å": [2.508, 2.452], "ICOHP_eV": [-1.42, -1.29], "ICOBI": [0.242, 0.205]}}, {"atoms": "4 Al, bonded to 3 H of the added atoms", "rise_Å": 0.0, "Bader_charge_e": [1.51, 2.12], "change_of_Löwdin_charge_e": 0.28, "back_bonds_an_atom": {"before": 6.0, "kept": 6.0}, "kept_back_bonds": {"to": "Ni", "length_Å": [2.508, 2.524], "ICOHP_eV": [-1.42, -1.1], "ICOBI": [0.242, 0.178]}}, {"atoms": "2 Ni, bonded to 2 H of the added atoms", "rise_Å": -0.02, "Bader_charge_e": [-1.81, -1.31], "change_of_Löwdin_charge_e": 0.02, "back_bonds_an_atom": {"before": 6.0, "kept": 6.0, "new": {"Ni": 1.0}}, "kept_back_bonds": {"to": "Al", "length_Å": [2.448, 2.47], "ICOHP_eV": [-1.56, -1.29], "ICOBI": [0.263, 0.198]}}, {"atoms": "6 Ni, bonded to 3 H of the added atoms", "rise_Å": 0.29, "Bader_charge_e": [-1.81, -0.75], "change_of_Löwdin_charge_e": 0.1, "back_bonds_an_atom": {"before": 6.0, "kept": 6.0, "new": {"Ni": 1.0}}, "kept_back_bonds": {"to": "Al", "length_Å": [2.448, 2.53], "ICOHP_eV": [-1.56, -1.11], "ICOBI": [0.263, 0.181]}}], "broken_back_bonds_in_the_cell": 0}, "levels_eV": {"work_function_before_and_after": {"r²SCAN+rVV10": [4.87, 4.51], "RPBE": [4.62, 4.33], "rev-vdW-DF2": [4.89, 4.63]}, "its_change": {"r²SCAN+rVV10": -0.37, "RPBE": -0.29, "rev-vdW-DF2": -0.26}}, "other_structures": {"others_that_r²SCAN+rVV10_relaxed_to_within_0.01_to_0.2_eV_a_cell": 1, "some_with_other_sites_or_bonds (which needn't be the next lowest)": [{"r²SCAN+rVV10_energy_above_this_one_eV_a_cell": 0.86, "added_atoms": "7 H bonded to 1 Al and 1 Ni; 6 H bonded to 1 Al and 2 Ni; 3 H bonded to 2 Al and 1 Ni. Broken bonds of the surface's own: 2."}]}, "structure": {"about": "Relaxed in r²SCAN+rVV10, in Cartesian Å, and without its 32 deepest atoms.", "cell": [[11.43, 0.0, 0.0], [-5.715, 8.082, 0.0], [0.0, 0.0, 26.0]], "added": ["H 8.08 3.13 9.30", "H 5.22 7.17 9.30", "H 6.24 4.95 9.26", "H 9.09 0.91 9.26", "H -2.68 5.20 9.21", "H 0.18 1.16 9.21", "H -0.10 6.79 9.19", "H 2.76 2.75 9.19", "H 2.71 6.98 9.18", "H 5.57 2.93 9.18", "H 4.01 4.71 9.04", "H 6.87 0.67 9.04", "H -1.08 3.49 9.01", "H -3.94 7.53 9.01", "H 1.30 4.52 8.99", "H 4.16 0.48 8.99"], "others": ["Ni -2.53 3.96 8.26", "Ni -5.39 8.00 8.26", "Ni 2.73 4.03 8.24", "Ni -0.13 8.07 8.24", "Ni 5.42 4.14 8.20", "Ni 8.28 0.10 8.20", "Al 4.22 6.30 8.14", "Al 7.08 2.26 8.14", "Al 7.24 5.87 8.13", "Al 10.09 1.83 8.13", "Al 4.22 2.06 8.01", "Al 1.37 6.10 8.01", "Al -1.38 6.02 8.00", "Al 1.47 1.98 8.00", "Ni 0.07 4.00 7.92", "Ni -2.79 8.04 7.92", "Ni 8.55 2.02 6.14", "Ni 5.69 6.06 6.14", "Al 7.14 4.05 6.08", "Al 10.00 0.01 6.08", "Al 4.24 4.07 6.05", "Al 7.10 0.03 6.05", "Ni 5.72 2.08 6.04", "Ni 2.86 6.12 6.04", "Ni -0.02 2.01 6.03", "Ni -2.87 6.05 6.03", "Al -1.43 4.02 6.02", "Al -4.29 8.06 6.02", "Al 1.47 4.03 6.00", "Al -1.39 8.07 6.00", "Ni 2.88 1.98 5.99", "Ni 0.02 6.02 5.99"]}, "run_times": ["r²SCAN+rVV10 relaxation of the starting surface in our DFT code, with other functionals' single points (64 atoms): 1,199 s on 16 vCPUs (AMD EPYC).", "r²SCAN+rVV10 relaxations of a gas in our DFT code, with other functionals' single points, 4 runs (1 to 4 atoms): 29 to 468 s each on 8 vCPUs (AMD EPYC).", "relaxations with the treatment undone, on the learned potential PET-MAD-S (1.6): 16 s on 32 vCPUs (Intel Xeon).", "r²SCAN+rVV10 relaxations of the surfaces that products leave behind, in our DFT code, with other functionals' single points, 2 runs (63 to 79 atoms): 813 to 1,357 s each on 32 vCPUs (Intel Xeon).", "basin hopping on the learned potentials PET-MAD-XS and PET-MAD-S (1.6), 2 runs (80 atoms): 1,288 to 1,369 s each on 16 vCPUs (AMD EPYC, Intel Xeon).", "r²SCAN+rVV10 relaxations of a coverage's candidates in our DFT code, with other functionals' single points (80 atoms): 1,109 s on 32 vCPUs (AMD EPYC).", "relaxations with a learned potential, and not DFT, 2 runs (80 atoms): 1 to 2 s each on one shared H100."]}